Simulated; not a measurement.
{"formula": "YSc2Ag", "space_group": "Immm", "property": "optical response and colour of a metal", "method": {"name": "r²SCAN", "program": "dft", "known_error": "In our tests on 21 metals, its reflectance near 633 nm missed the measured one by 4 percentage points in the median, but by 19 to 28 in copper, TiN and AuAl₂, and in an earlier test by 38 in VN."}, "notes": ["The spectrum is that of independent particles, without local fields or spin–orbit coupling. The free electrons' damping isn't calculated, but taken as 0.1 eV. The transitions between bands are smeared by 0.1 eV, and their lifetimes, which would smooth peaks and dips, are left out.", "A reflectance is a flat surface's at normal incidence, and the colour is that of its mirror reflection in daylight. They and ε are means over polarisations. The film is free-standing and has that mean ε, and the sunlight is AM1.5G. The sphere is far smaller than the wavelength, and a value for a range is a mean over photon energy. The dip is the lowest clear local minimum from 390 to 750 nm, and its place is only rough.", "r²SCAN puts the filled d bands of Ag too high, so any transitions from them begin too low, in a true metal by some tenths of an eV.", "The lowest plasmon is taken as the first energy at which ε₁ rises through zero with an ε₂ under 2, or under 5 if that zero is sharp. The strongest peak of energy loss can lie far higher. Over 8 eV ε₁ often grazes zero, so the plasmon can be many eV wide, and another zero could have counted. Its energy hasn't been tested against measurement."], "values": {"unscreened_plasma_energy_of_free_electrons_eV": 3.02, "least_unscreened_plasma_energy_over_polarisations_eV": 2.57, "polarisation_of_plasmon_and_onset": "along a", "lowest_plasmon_eV": 11.93, "interband_onset_eV": null, "reflectance_percent": {"450 nm": 47, "550 nm": 53, "633 nm": 50, "650 nm": 49}, "permittivity_at_633_nm": {"ε1": -0.69, "ε2": 15}, "dip_in_reflectance": {"wavelength_nm": 670, "reflectance_percent": 49}, "interband_ε2": {"0.5 eV": 72, "0.75 eV": 40, "1 eV": 27, "1.25 eV": 21, "1.5 eV": 18, "2 eV": 16, "3 eV": 8.3, "5 eV": 3.7}, "plasmonic_quality_−ε1/ε2_at_633_nm": 0.05, "colour_CIELAB": {"L*": 77, "a*": -2, "b*": 5, "C*": 5}, "sunlight_absorbed_by_an_opaque_piece_percent": 43, "daylight_through_a_10_nm_film_percent": 33, "width_of_hyperbolic_range_eV": 0.0, "absorption_of_a_small_sphere_in_water_um2_per_um3": {"400 to 700 nm": 25, "700 to 1350 nm": 7.6}, "mean_interband_ε2_from_800_to_2500_nm": 32}, "structure": {"cell": {"a": 3.519, "b": 5.131, "c": 10.876}, "sites": [["Y", "2a", 0, 0, 0], ["Sc", "4j", 0.5, 0, 0.2851], ["Ag", "2c", 0.5, 0.5, 0]], "relaxed_in": "r²SCAN", "starting_structure": "a calculated one from the Alexandria database"}, "ground_state": {"method": "r²SCAN", "program": "dft", "energy_above_hull_meV_per_atom": 62, "magnetic_order": "none"}, "notes_on_the_results": {"notes": ["The free electrons' plasma energy is 3.02 eV (3.5 along a, 2.9 along b and 2.6 along c). The plasmon is given for light polarised along a, where the crystal conducts best. That polarisation's ε₁ first rises through zero at 3.68 eV, but with an ε₂ of 5.9 that is too damped to count as a plasmon. The lowest zero that is sharp, or has little loss, is the plasmon at 11.93 eV.", "Up to 8 eV, the mean ε₂ of the transitions between bands has a local peak of 6.7 at 6.3 eV. For light polarised along a, the ε₂ of the transitions between bands is already over 1 at 0.3 eV, the lowest energy that is looked at, so no onset is given. A clear window, in which it stays under 1 just above the plasmon, is looked for only where the plasmon lies under 5 eV.", "At 633 nm, by axis, ε is −2.0 + 13i along a, −1.9 + 16i along b and 1.9 + 16i along c. Depending on the polarisation, it reflects 50% along a, 53% along b and 48% along c, a contrast of 5 points.", "Between 0.5 and 5 eV, a small sphere of it in water absorbs with its most prominent peak at 4.63 eV, where its cross-section for each volume is 88 μm² per μm³ and ε is −1.7 + 3.9i for the polarisation that absorbs most. The sphere's plasmon needs ε₁ near −3.5 and a small ε₂.", "From 6.15 eV to 6.55 eV, ε₁ is negative for one polarisation and positive for another, and that is the widest of several such stretches. But to count as hyperbolic it has to be larger in size than ε₂ in both, and no such range is 0.05 eV wide. Within that stretch it comes nearest at 6.34 eV, where ε is −1.4 + 5.6i along a, 0.77 + 7.7i along b and 1.7 + 7.0i along c."]}, "run_times": {"this_property": ["r²SCAN single point with independent-particle optics (4 atoms, 576 k-points, 70 bands, k·p interpolation between the k-points): 27 s on 4 vCPUs (AMD EPYC)."]}}